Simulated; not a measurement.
{"formula": "SrMg2Au", "space_group": "Cmcm", "property": "plasma frequency and Fermi velocity", "method": {"name": "r²SCAN", "program": "The DFT code and BoltzTraP2 26.3.1", "known_error": "In our tests on 28 metals, its plasma frequencies missed the measured ones by 13% in the median and were mostly too high, most of all in the magnets Fe and FeSn, at 1.7 and 2.6 times the measured."}, "notes": ["BoltzTraP2 interpolated the bands from 1205 irreducible k-points. The sums over the Fermi surface are at 300 K, without spin–orbit coupling. The plasma frequency is Drude's, unscreened. All electrons are taken to have one mean free path λ, which isn't calculated. Correlations that make electrons heavier are left out."], "caution": "Some of these results are doubtful; see the notes after them.", "structure": {"cell": {"a": 4.408, "b": 11.366, "c": 8.356}, "sites": [["Sr", "4c", 0, 0.0526, 0.25], ["Mg", "8f", 0, 0.3362, 0.0583], ["Au", "4c", 0, 0.7702, 0.25]], "relaxed_in": "r²SCAN", "starting_structure": "a calculated one from the Materials Cloud three-dimensional crystals database, as copied in the data set Massive Atomic Diversity"}, "values": {"plasma_frequency_eV": 4.26, "rms_fermi_velocity_1e5_m_per_s": 5.92, "resistivity_times_mean_free_path_1e-16_ohm_m2": 17.7, "lowest_plasma_frequency_eV": 3.59, "highest_plasma_frequency_eV": 4.81, "resistivity_times_mean_free_path_along_best_axis_1e-16_ohm_m2": 13.8, "resistivity_times_mean_free_path_along_worst_axis_1e-16_ohm_m2": 23.8}, "ground_state": {"method": "r²SCAN", "program": "dft", "energy_above_hull_meV_per_atom": 0, "magnetic_order": "none"}, "notes_on_the_results": {"notes": ["The plasma frequency is 4.81 eV along a, 4.29 along c and 3.59 along b, with a root mean square of 4.26.", "The resistivity times λ is 13.8 × 10⁻¹⁶ Ω m² along a, 18.3 along c and 23.8 along b, with a harmonic mean of 17.7.", "These figures aren't quite converged: between the two densest k-meshes that were used, the lowest, the middle and the highest plasma frequency differ by 0.18, 0.12 and 0.06 eV, and their root mean square by 3%."]}, "run_times": {"this_property": ["r²SCAN single point with band energies (8 atoms, 240 k-points, bands at 83 k-points): 33 s on 4 vCPUs (AMD EPYC).", "r²SCAN single point with band energies, 6 runs (8 atoms, 240 k-points): from 7 s (bands at 193 k-points) to 29 s (bands at 1,205 k-points) on 16 vCPUs (AMD EPYC), summing to 77 s.", "BoltzTraP2, band interpolation and Boltzmann transport, 4 runs (8 atoms, 6 bands): from 7 s (83 irreducible k-points) to 15 s (1,205 irreducible k-points) on 4 vCPUs (AMD EPYC), summing to 41 s.", "Together these used 25 vCPU-minutes."]}}